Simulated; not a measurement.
{"formula": "Ba2MgBi2", "space_group": "Cmc2_1", "property": "point defect", "of": {"defect": "C on Bi's site", "site": ["Bi", "4a", 0, 0.1686, 0.7278]}, "method": {"name": "HSE06 supercell at one k-point, with the atoms held where r²SCAN+rVV10 left them after a search in PBEsol, and corrected for its size", "program": "VASP 6.6.1, with our DFT code for the band gap and the permittivities, and pydefect 0.10.1 for the correction"}, "notes": ["Charges from +1 to −1 were calculated, in a supercell of 50 atoms whose images lie 12.9 Å apart. There, at one mean-value k-point, away from Γ, VASP relaxed twelve defect structures with PBEsol, and then, with r²SCAN+rVV10, the best at each charge that the defect held. A relaxation stops, often at its first step in the second functional, once it is predicted to gain under 4 meV more in the first or 8 meV in the second, and that gain is counted. One that runs out of steps may have up to 50 meV left. The size correction (after Kumagai and Oba) uses a static permittivity of 16.1 to 16.4 by axis. Of two sites it is on the one that is lowest at a charge of −1, by 0.65 eV in PBEsol. Its other charges were started only there, and on another site its levels may differ.", "Only the nearest neighbours are listed, so longer bonds may be left out.", "The remaining notes are on the crystal's structure and ground state.", "The ground state's two gaps alone don't show whether spin–orbit coupling has inverted the bands.", "Without spin–orbit coupling, the gap in r²SCAN+rVV10 of a compound of Pb, Bi or Po can be far wider than the real one, as it is in PbTe and Bi₂Te₃.", "With spin–orbit coupling a gap in r²SCAN+rVV10 is usually too narrow, unless the bands are inverted, so it needn't be nearer the real one than the gap without."], "caution": "Some of these results are doubtful; see the notes after them.", "values": {"host_band_gap_eV": 0.95, "stable_charges": [0, -1], "transition_levels": [{"charges": "0/-1", "above_valence_band_eV": 0.47, "below_conduction_band_eV": 0.48}]}, "structure": {"cell": {"a": 4.996, "b": 18.659, "c": 8.538}, "sites": [["Ba", "4a", 0, 0.0325, 0], ["Ba", "4a", 0, 0.205, 0.3254], ["Mg", "4a", 0, 0.4076, 0.148], ["Bi", "4a", 0, 0.1686, 0.7278], ["Bi", "4a", 0, 0.4372, 0.7929]], "relaxed_in": "r²SCAN+rVV10", "starting_structure": "a calculated one from the Open Quantum Materials Database"}, "ground_state": {"method": "r²SCAN+rVV10", "program": "our DFT code", "energy_above_hull_meV_per_atom": 0, "magnetic_order": "none"}, "notes_on_the_results": {"notes": ["VASP then ran HSE06 on three of the defect's structures and on the perfect cell, with the atoms held. Those are the states that were stable in r²SCAN or might become so, and the hybrid hasn't tested any other charge. The valence-band top is the perfect cell's highest level, moved by r²SCAN's step from its k-point to the true top, and the gap of 1.0 eV is HSE06's by our DFT code. These values leave out spin–orbit coupling, which narrows the ground state's gap by 0.42 eV.", "As the Fermi level rises through the gap, the defect's charge goes from 0 to −1. (0/−1) lies 0.47 eV above the valence-band top and 0.48 eV below the conduction-band bottom. No positive state was found to be stable in the gap.", "Counting from the valence-band top, the study from r²SCAN+rVV10's energies, in the same gap, has (0/−1) at 0.47 eV.", "At a charge of −1, it has 2 Mg at 2.26 Å and 4 Ba at 3.00 to 3.23 Å, where Bi had 2 Mg at 2.95 Å and 4 Ba at 3.44 to 3.54 Å. At a charge of 0, with one unpaired electron and 69% of the atoms' spin on one C, it has 2 Mg at 2.24 Å and 2 Ba at 2.81 to 2.84 Å, where Bi had 2 Mg at 2.95 Å and 4 Ba at 3.44 to 3.54 Å (of which 2 Ba are now 4.19 to 4.24 Å away), and lies 0.9 Å off the site.", "Another form of this crystal is 3 meV per atom lower, so this one may be unstable to a distortion that this supercell can't hold."], "on_the_method": {"known_error": "Only two deep acceptors' levels were checked, which were 0.06 and 0.13 eV deeper than measured."}}, "run_times": {"this_property": ["Our DFT code, r²SCAN single point, 2 runs (10 atoms): 17 s (24 k-points) and 34 s (144 k-points) on 4 vCPUs (AMD EPYC).", "Our DFT code, r²SCAN single point with band energies (10 atoms, 60 k-points, bands at 102 k-points): 25 s on 16 vCPUs (AMD EPYC).", "Our DFT code, r²SCAN single point with band energies (10 atoms, 60 k-points, bands at 11 k-points): 23 s on 4 vCPUs (AMD EPYC).", "Our DFT code, HSE06 single point with band energies (10 atoms, 48 k-points, bands at 2 k-points): 2.0 min on 32 vCPUs (AMD EPYC).", "Our DFT code, r²SCAN single point with band energies (10 atoms, 48 k-points, bands at 4 k-points): 14 s on 4 vCPUs (Intel Xeon).", "Our DFT code, r²SCAN DFPT Γ-point phonons, permittivity and Born charges with their ground state (10 atoms, 60 k-points, 540-point k-mesh for the density and further k-points of its own for the field's response): 3.2 min on 16 vCPUs (AMD EPYC).", "pydefect, finite-size charge corrections, 15 runs: 2 to 3 s each on 4 vCPUs (AMD EPYC), summing to 37 s.", "Its runs, timed or not, include those on the perfect crystal, and the semilocal search for the defect's structures."]}}